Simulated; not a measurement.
{"material": "amorphous SiO₂/largely crystalline HfO₂ with an oxide layer of Th", "family": "dipole layers between amorphous silica and largely crystalline hafnia", "design": {"dopant": "Th", "codopant": null, "share": 50}, "added_cations_1e14_per_cm2": {"Th": 7.26}, "method": "Learned potentials made this structure. NEP89 quenched the two films, and PET-MAD relaxed them, and then, with every mass set to 25 u, melted the middle of the stack at 5000 K, held it at 3200 K for 4.5 ps, cooled it to 1400 K in 9 ps and then to 100 K, and relaxed it. r²SCAN at 500 eV (PAW, Γ point, dipole correction) then relaxed it for up to 12 steps, towards 0.12 eV/Å. Atoms tagged 0 stayed where the potentials put them, and those tagged 2 moved as one body. The undoped stacks' and crystalline oxides' values were calculated beforehand in the DFT code, with the same PAW files. A threshold shift is the vacuum step of a blank, which is the same stack with a layer of HfO₂, less this stack's.", "check_against_measurements": "This method missed its check: for six elements, differences between mean shifts were 0.32 V off, where 0.25 was allowed and predicting no change gives 0.44. That supports a large change's direction, and not its size. The other quantities are unchecked. No measured shift was compared for Th.", "limits": "There is no silicon channel, gate metal or fixed charge, and the layer was put at the interface by hand. The potentials have no explicit long-range electrostatics. PET-MAD's energies favour large dipoles more than r²SCAN's do, so it probably exaggerates differences between layers. The slab's free faces can set its gap. The melt's height is fixed by an assumed volume for each oxide, which the added thickness mostly repeats.", "note": "This is one small glass. Its step scatters from glass to glass by 0.6 to 1.2 V, depending on the layer, so only the mean of many is a prediction. A state's shares are as the DFT code divides it among the atoms, and another division would give other shares.", "zero_of_the_shifts": "The blank only adds HfO₂ to HfO₂, which should shift nothing, yet its vacuum step lies 0.26 ± 0.05 V from that of the stack with no layer, for an unknown cause. So the zero of these shifts is unsure by about that much, and those from the blank were mostly more negative than the measured ones.", "threshold_shift_of_all_cells_V": {"mean": -0.469, "standard_error": 0.066, "cells": 127, "mean_from_the_stack_with_no_layer": -0.197}, "r2SCAN": {"vacuum_step_hafnia_less_silica_eV": -1.271, "slab_gap_eV": 4.195, "highest_filled_state_shares": {"O": 0.95, "Si": 0.0, "Hf": 0.04, "Th": 0.0}, "lowest_empty_state_shares": {"O": 0.42, "Si": 0.01, "Hf": 0.08, "Th": 0.49}, "threshold_shift_V": -0.068, "largest_force_left_eV_per_angstrom": 1.193, "dopants": {"Th": {"effective_coordination_number": 5.62, "oxygen_bond_angstrom": 2.347, "share_of_its_oxygens_on_Si": 0.62, "share_of_its_oxygens_on_Hf": 0.35}}, "Si_O_Si_bridges": 39, "oxygens_on_one_Si": 18, "O_O_bonds": 0}, "structure_from_the_learned_potentials": {"cell_angstrom": [10.5, 10.5, 30.0], "elements": "O Si O O O O Si O O O Si O O O Si O O Si O Si O Si O O O Si O Si Si O Si Si O O O O Si O O O O O Si O O O O O Si Si Si Si O O O O O O O O Si O O Si Si Si O O Si O Si O Hf O O O Hf Hf Hf O O O Hf Hf O O O Hf Hf O O Hf O O O O Hf O O Hf Hf Hf O O O O O O Hf O Hf O O O O O Hf O Hf Hf O Hf O Hf O O O O O O Hf O Hf O O O O O Hf Hf O O O O O O O Th O Th Th O O O Th Th O O Th O O Th O O O Th O O", "tags": "101011110110010110111010100010111101110000100001001010100100000101101100222222211122122112121111122112221122211121212121212121212211221212111211111111111111111111111111", "positions_angstrom": [[9.15, 1.447, 15.16], [9.276, 6.598, 8.932], [3.398, 8.819, 11.362], [2.996, 5.014, 5.214], [8.968, 2.304, 17.529], [8.928, 7.958, 12.224], [2.248, 5.932, 12.769], [0.516, 9.533, 11.66], [1.563, 6.036, 6.945], [8.526, 6.276, 10.332], [1.877, 8.743, 12.15], [9.256, 2.443, 7.499], [2.486, 1.594, 8.939], [4.856, 3.523, 12.204], [8.118, 1.306, 7.388], [8.536, 10.088, 10.562], [5.173, 9.866, 14.459], [5.619, 5.34, 8.486], [6.176, 6.737, 14.941], [4.213, 10.058, 10.533], [9.668, 7.095, 16.13], [3.418, 9.474, 7.468], [3.026, 3.911, 10.16], [8.483, 7.932, 8.413], [7.171, 1.727, 11.387], [4.455, 5.193, 5.917], [5.246, 6.572, 5.555], [1.819, 4.564, 6.282], [4.245, 4.511, 11.077], [4.248, 5.209, 7.575], [4.431, 9.838, 15.947], [1.814, 2.887, 9.724], [9.433, 7.671, 19.035], [10.035, 2.858, 13.058], [0.328, 7.123, 8.878], [6.403, 7.33, 12.033], [9.361, 9.476, 11.835], [1.133, 2.421, 11.101], [0.644, 3.569, 8.786], [4.739, 2.2, 7.632], [10.146, 8.079, 6.504], [4.772, 8.794, 6.893], [7.905, 6.72, 11.807], [6.522, 4.073, 7.966], [7.016, 1.912, 6.354], [3.622, 9.763, 9.071], [6.17, 6.789, 8.013], [5.861, 10.081, 10.386], [5.922, 2.996, 6.875], [5.887, 7.631, 6.64], [7.206, 0.545, 10.279], [8.675, 8.676, 6.988], [3.676, 5.816, 11.931], [8.685, 10.321, 7.036], [3.892, 0.812, 11.49], [0.257, 4.085, 6.179], [2.465, 3.141, 6.803], [1.436, 7.164, 12.084], [2.119, 8.528, 7.322], [7.323, 1.287, 8.803], [10.026, 3.853, 7.632], [3.101, 0.407, 6.736], [5.366, 3.873, 5.615], [9.269, 10.385, 14.627], [0.922, 7.451, 7.384], [9.539, 2.839, 16.086], [7.946, 5.303, 12.636], [9.201, 5.213, 8.033], [1.064, 2.998, 12.623], [5.344, 5.151, 10.057], [3.167, 1.871, 7.483], [7.318, 8.254, 6.15], [9.725, 2.475, 23.256], [8.37, 9.479, 24.716], [3.12, 5.975, 24.726], [8.37, 5.974, 24.718], [9.738, 5.974, 23.249], [7.069, 4.222, 24.355], [9.738, 9.476, 23.248], [9.472, 6.051, 21.145], [6.918, 9.529, 20.831], [9.479, 9.394, 21.118], [1.823, 7.724, 24.356], [7.075, 7.725, 24.348], [4.203, 5.895, 20.926], [8.312, 0.739, 22.766], [5.92, 2.477, 24.784], [0.034, 2.551, 19.33], [8.146, 7.831, 20.658], [3.062, 4.217, 22.775], [1.751, 9.586, 20.499], [1.816, 0.727, 24.363], [1.578, 2.5, 20.896], [4.293, 7.799, 19.152], [6.979, 6.157, 20.861], [9.342, 4.356, 19.223], [5.448, 9.538, 19.39], [0.668, 2.475, 24.786], [5.591, 4.222, 22.971], [5.5, 2.473, 19.464], [2.772, 4.164, 20.609], [4.486, 5.975, 23.254], [0.342, 4.222, 22.973], [5.93, 5.98, 24.776], [2.111, 2.229, 13.569], [6.97, 2.384, 20.9], [3.074, 7.727, 22.772], [5.59, 0.729, 22.972], [4.474, 2.476, 23.263], [3.922, 3.662, 15.429], [2.788, 0.845, 20.592], [6.412, 4.273, 19.424], [5.931, 9.474, 24.778], [0.782, 9.469, 17.301], [5.601, 7.727, 22.96], [3.859, 3.747, 18.89], [7.069, 0.728, 24.355], [6.212, 5.856, 17.405], [4.485, 9.477, 23.256], [0.263, 9.307, 19.153], [3.112, 2.478, 24.744], [2.861, 7.698, 20.596], [8.313, 4.216, 22.767], [7.988, 4.246, 20.706], [0.679, 5.978, 24.78], [4.206, 9.49, 21.085], [3.119, 9.478, 24.728], [1.485, 7.494, 19.055], [0.342, 0.729, 22.972], [3.061, 0.739, 22.777], [5.636, 6.17, 19.366], [4.189, 2.499, 21.115], [1.817, 4.222, 24.362], [8.362, 2.477, 24.735], [1.694, 1.427, 18.675], [0.352, 7.726, 22.963], [1.338, 4.251, 18.968], [8.325, 7.727, 22.762], [8.172, 0.695, 20.668], [0.233, 5.933, 19.556], [5.62, 9.755, 17.111], [0.678, 9.472, 24.779], [6.832, 7.899, 18.917], [9.435, 2.504, 21.069], [9.687, 0.6, 19.299], [2.775, 6.417, 14.22], [8.845, 10.46, 13.061], [4.763, 7.734, 13.502], [3.566, 8.496, 16.024], [7.923, 3.11, 12.948], [4.215, 1.684, 13.5], [8.138, 9.679, 15.608], [0.604, 3.11, 16.256], [5.739, 2.679, 17.327], [2.723, 2.639, 17.067], [1.322, 8.146, 15.675], [4.242, 0.752, 19.146], [3.685, 0.794, 15.966], [5.92, 4.43, 15.743], [6.841, 0.748, 18.954], [2.452, 9.043, 13.626], [7.118, 1.098, 16.671], [1.679, 5.906, 20.968], [6.325, 2.328, 14.542], [0.161, 9.674, 14.67], [7.72, 7.546, 16.609], [1.407, 4.59, 12.642], [8.391, 3.84, 15.464]]}, "structure_after_r2SCAN": {"cell_angstrom": [10.5, 10.5, 30.0], "elements": "O Si O O O O Si O O O Si O O O Si O O Si O Si O Si O O O Si O Si Si O Si Si O O O O Si O O O O O Si O O O O O Si Si Si Si O O O O O O O O Si O O Si Si Si O O Si O Si O Hf O O O Hf Hf Hf O O O Hf Hf O O O Hf Hf O O Hf O O O O Hf O O Hf Hf Hf O O O O O O Hf O Hf O O O O O Hf O Hf Hf O Hf O Hf O O O O O O Hf O Hf O O O O O Hf Hf O O O O O O O Th O Th Th O O O Th Th O O Th O O Th O O O Th O O", "tags": "101011110110010110111010100010111101110000100001001010100100000101101100222222211122122112121111122112221122211121212121212121212211221212111211111111111111111111111111", "positions_angstrom": [[9.635, 1.273, 15.126], [9.276, 6.598, 8.932], [3.436, 8.838, 11.363], [2.996, 5.014, 5.214], [9.313, 2.802, 17.108], [8.92, 8.003, 12.134], [2.272, 5.961, 12.786], [0.568, 9.543, 11.536], [1.563, 6.036, 6.945], [8.522, 6.242, 10.317], [1.894, 8.784, 12.149], [9.256, 2.443, 7.499], [2.486, 1.594, 8.939], [5.046, 3.598, 12.11], [8.118, 1.306, 7.388], [8.593, 10.072, 10.446], [5.206, 10.018, 14.152], [5.619, 5.34, 8.486], [6.355, 6.93, 14.746], [4.259, 10.037, 10.497], [10.085, 6.796, 16.594], [3.418, 9.474, 7.468], [3.063, 3.903, 10.163], [8.483, 7.932, 8.413], [7.099, 1.595, 11.34], [4.455, 5.193, 5.917], [5.246, 6.572, 5.555], [1.819, 4.564, 6.282], [4.276, 4.547, 11.052], [4.248, 5.209, 7.575], [4.513, 10.042, 15.662], [1.828, 2.895, 9.72], [9.36, 8.276, 18.577], [10.037, 2.896, 13.053], [0.328, 7.123, 8.878], [6.373, 7.432, 11.86], [9.423, 9.498, 11.733], [1.104, 2.474, 11.085], [0.644, 3.569, 8.786], [4.739, 2.2, 7.632], [10.146, 8.079, 6.504], [4.772, 8.794, 6.893], [7.863, 6.8, 11.738], [6.522, 4.073, 7.966], [7.016, 1.912, 6.354], [3.622, 9.763, 9.071], [6.17, 6.789, 8.013], [5.897, 9.959, 10.313], [5.922, 2.996, 6.875], [5.887, 7.631, 6.64], [7.21, 0.448, 10.219], [8.675, 8.676, 6.988], [3.695, 5.802, 11.951], [8.685, 10.321, 7.036], [3.958, 0.852, 11.349], [0.257, 4.085, 6.179], [2.465, 3.141, 6.803], [1.496, 7.196, 12.07], [2.119, 8.528, 7.322], [7.323, 1.287, 8.803], [10.026, 3.853, 7.632], [3.101, 0.407, 6.736], [5.366, 3.873, 5.615], [9.389, 10.257, 14.477], [0.922, 7.451, 7.384], [9.83, 2.954, 15.554], [7.857, 5.427, 12.636], [9.201, 5.213, 8.033], [1.079, 3.031, 12.624], [5.359, 5.22, 10.051], [3.167, 1.871, 7.483], [7.318, 8.254, 6.15], [9.662, 2.927, 22.788], [8.307, 9.931, 24.248], [3.056, 6.427, 24.258], [8.306, 6.426, 24.25], [9.674, 6.426, 22.781], [7.005, 4.674, 23.887], [9.674, 9.928, 22.779], [9.459, 6.564, 20.627], [6.839, 9.928, 20.443], [9.43, 9.879, 20.686], [1.76, 8.177, 23.888], [7.012, 8.178, 23.879], [4.112, 6.338, 20.468], [8.248, 1.191, 22.298], [5.857, 2.929, 24.316], [-0.053, 3.001, 18.897], [8.12, 8.295, 20.23], [2.998, 4.669, 22.307], [1.686, 9.98, 20.038], [1.752, 1.179, 23.895], [1.533, 2.95, 20.453], [4.236, 8.226, 18.706], [6.927, 6.628, 20.443], [9.139, 4.832, 18.779], [5.399, 9.957, 18.969], [0.604, 2.927, 24.317], [5.527, 4.675, 22.503], [5.445, 2.846, 19.044], [2.68, 4.594, 20.103], [4.422, 6.427, 22.785], [0.278, 4.675, 22.505], [5.866, 6.432, 24.308], [2.183, 2.244, 13.478], [6.914, 2.796, 20.471], [3.011, 8.179, 22.304], [5.526, 1.181, 22.503], [4.41, 2.928, 22.794], [4.141, 3.768, 15.108], [2.719, 1.274, 20.138], [6.121, 4.704, 19.242], [5.868, 9.926, 24.309], [0.657, 9.925, 16.772], [5.537, 8.179, 22.491], [3.716, 4.019, 18.367], [7.005, 1.18, 23.886], [6.498, 6.063, 17.147], [4.422, 9.929, 22.787], [0.226, 9.874, 18.651], [3.048, 2.93, 24.276], [2.761, 8.11, 20.086], [8.249, 4.668, 22.299], [7.855, 4.688, 20.285], [0.615, 6.431, 24.312], [4.127, 9.954, 20.622], [3.056, 9.93, 24.259], [1.457, 7.948, 18.389], [0.278, 1.182, 22.504], [2.997, 1.191, 22.308], [5.597, 6.628, 18.965], [4.113, 2.921, 20.66], [1.754, 4.674, 23.894], [8.299, 2.929, 24.267], [1.527, 1.699, 18.301], [0.289, 8.178, 22.495], [1.183, 4.646, 18.486], [8.262, 8.179, 22.294], [8.094, 1.103, 20.246], [0.108, 6.399, 18.897], [5.679, 10.194, 16.793], [0.614, 9.924, 24.31], [6.798, 8.316, 18.48], [9.37, 2.917, 20.607], [9.458, 0.992, 18.752], [2.789, 6.481, 14.23], [8.964, 10.552, 12.923], [4.808, 7.846, 13.403], [3.776, 8.627, 15.839], [7.907, 3.176, 12.63], [4.334, 1.738, 13.34], [8.132, 9.779, 15.454], [0.827, 3.45, 15.593], [6.044, 3.07, 17.018], [2.731, 2.797, 16.624], [1.494, 8.133, 15.736], [4.145, 1.17, 18.658], [3.642, 0.924, 15.622], [6.105, 4.655, 15.394], [6.756, 1.128, 18.608], [2.461, 9.141, 13.607], [7.383, 1.388, 16.413], [1.592, 6.375, 20.339], [6.472, 2.301, 14.319], [-0.114, 8.972, 14.385], [8.051, 7.642, 16.498], [1.401, 4.639, 12.647], [8.494, 3.71, 14.966]]}, "run_times": ["melt and quench of 2 cells with the learned potential PET-MAD, 64 runs (168 atoms): 2,776 to 5,001 s each on 4 vCPUs (AMD EPYC, Intel Xeon).", "r²SCAN relaxation, 127 runs (168 atoms): 162 to 802 s each on 16 vCPUs (AMD EPYC, Intel Xeon).", "HSE06 single point, 4 runs (168 atoms): 509 to 933 s each on 16 vCPUs (AMD EPYC, Intel Xeon)."]}